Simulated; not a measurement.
{"formula": "LaSc2Rh", "space_group": "P4/mmm", "property": "plasma frequency and Fermi velocity", "method": {"name": "r²SCAN", "program": "The DFT code and BoltzTraP2 26.3.1", "known_error": "In our tests on 28 metals, its plasma frequencies missed the measured ones by 13% in the median and were mostly too high, most of all in the magnets Fe and FeSn, at 1.7 and 2.6 times the measured."}, "notes": ["BoltzTraP2 interpolated the bands from 528 irreducible k-points. The sums over the Fermi surface are at 300 K, without spin–orbit coupling. The plasma frequency is Drude's, unscreened. All electrons are taken to have one mean free path λ, which isn't calculated. Correlations that make electrons heavier are left out."], "values": {"plasma_frequency_eV": 4.45, "rms_fermi_velocity_1e5_m_per_s": 4.0, "resistivity_times_mean_free_path_1e-16_ohm_m2": 10.7, "lowest_plasma_frequency_eV": 2.1, "highest_plasma_frequency_eV": 5.24, "resistivity_times_mean_free_path_along_best_axis_1e-16_ohm_m2": 7.85, "resistivity_times_mean_free_path_along_worst_axis_1e-16_ohm_m2": 41.1}, "structure": {"cell": {"a": 3.295, "c": 8.631}, "sites": [["La", "1a", 0, 0, 0], ["Sc", "2h", 0.5, 0.5, 0.3227], ["Rh", "1b", 0, 0, 0.5]], "relaxed_in": "r²SCAN", "starting_structure": "a calculated one from the Alexandria database"}, "ground_state": {"method": "r²SCAN", "program": "dft", "energy_above_hull_meV_per_atom": 74, "magnetic_order": "none"}, "notes_on_the_results": {"notes": ["The plasma frequency is 5.24 eV in the ab plane and 2.10 along c, with a root mean square of 4.45. On their own k-mesh, these sums have 1.11 states per eV and atom at the Fermi level.", "The resistivity times λ is 7.85 × 10⁻¹⁶ Ω m² in the ab plane and 41.1 along c, with a harmonic mean of 10.7."]}, "run_times": {"this_property": ["r²SCAN single point with band energies, 5 runs (4 atoms, 432 k-points): from 14 s (bands at 90 k-points) to 23 s (bands at 528 k-points) on 4 vCPUs (Intel Xeon), summing to 89 s.", "BoltzTraP2, band interpolation and Boltzmann transport, 3 runs (4 atoms, 5 bands): from 5 s (216 irreducible k-points) to 6 s (528 irreducible k-points) on 4 vCPUs (AMD EPYC), summing to 17 s.", "Together these used 7.1 vCPU-minutes."]}}